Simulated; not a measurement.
{"property": "binding energies and charge levels of a defect pair", "host": "rock-salt MgO", "formula": "MgO", "space_group": "Fm-3m", "defect": "B on a site of Mg next to F on a site of O", "symbol": "B_Mg–F_O", "method": "The defects' values and the gaps are calculated by DFT, and not measured. The main ones are the hybrid HSE06's, with PBE0's and r²SCAN's beside them where those were obtained. The program is the DFT code, a plane-wave PAW code, at 420 eV, with one mean-value k-point in each supercell. In every functional the cell is held at r²SCAN's lattice, and the host's sites and the distances between them are r²SCAN's. At each charge r²SCAN relaxed many starts in the small cell (sites, bonds made or broken, spins and random moves), and the best of those in the main cell. HSE06 then relaxed the best few at the charges that might be stable, with further starts where a carrier might settle on one atom. PBE0, whose gap is wider, relaxed HSE06's lowest states again. Charged cells have Kumagai and Oba's correction (Phys. Rev. B 89, 195205), by our own code, with the static permittivity. Band edges are the perfect crystal's in the same functional, a hybrid's from a coarse mesh plus r²SCAN's change to a fine one, and they aren't shifted to the measured gap. As a check of the size, r²SCAN's lowest structures were relaxed again in the large cell. There is no spin–orbit coupling, dispersion term or vibrational energy. Each run's spin is collinear and fixed. Open shells with no net spin were tried only on dangling bonds in a covalent crystal, or where some moments had turned over by themselves. Holes on separate anions were mostly tried only with parallel spins, so their net spin is undecided.", "known_error": "Against 60 measured levels of pairs, most of them in Si and none a deep one in an oxide, this method's HSE06 missed by 0.09 eV on average and by at most 0.42, so close levels or spins may be in the wrong order, and 14 of the 60 came out metastable or at or beyond a band's edge. Against 18 measured binding energies HSE06 missed by 0.21 eV on average and by at most 0.74, nearly always binding too strongly. Other functionals' values weren't checked against measurements. Levels in wide-gap oxides and nitrides are probably less sure, since they move with the share of exact exchange. The large cell moved about 95% of r²SCAN's levels and bindings by 0.09 eV or less, though it tends to move a layered host's further. Searching 61 defects again, with three times the random moves, found a lower state in HSE06 for 5 of them, by 0.2 to 0.5 eV, and at 7 of 183 stable charges.", "definitions": "The two parts are nearest neighbours of their kinds of site, and an interstitial lies beside its partner or on an atom beside it. A binding energy is the separate parts' energy less the pair's, so it's positive where they attract. At a fixed charge the parts share it in the cheapest way that their counted states allow, which may leave a hole (h⁺) or an electron (e⁻) to the crystal. At a given Fermi level each has its own stable charge, and electrons come and go at that level. A neutral defect is the lowest of its neutral state and its charged ones with their carriers given to the crystal, at the band's edge or self-trapped. Each charge has the lowest sites, shape and spin that were found for it, so a level may join states on unlike sites. Levels are thermodynamic. Stable charges, structures and unlabelled values are HSE06's. A level at or just beyond an edge is of a localised state, and may lie inside the real gap, above all where HSE06's is too narrow. Another functional's values are for the same charges, from its own valence band, and may lie outside its own gap. They're left out where no such state was obtained in it, or its lowest isn't counted. A state isn't counted if a carrier has over 30% of its weight spread on the far half of the atoms, so shallow, hydrogen-like levels are missing, and such a donor or acceptor shows as charged across the gap. Nor is one in which the host breaks down at an extreme charge, by joining its anions with more holes than the parts bring or by further atoms leaving their sites, though most that have a milder charge's shape do count, as do most pairs with v_O at +2. Such states weren't searched in full. A state's energy is its cell's less the perfect cell's, with its electrons exchanged at the valence band's top and no reservoir for its atoms. Its nearest atoms are in Å from its middle. An atom's moment is the spin in its share of the cell, which can be a neighbour's dangling bond's. A small v is a vacancy.", "notes_with_values_in_HSE06_unless_they_name_another_method": ["Some of these results are doubtful; see the notes after them."], "band_gap_eV": {"HSE06": 6.54, "PBE0": 7.28, "r2SCAN": 5.68}, "binding_energies": {"at_fixed_charge": [{"reaction": "B_Mg(+1) + F_O(+1) → B_Mg–F_O(+2)", "binding_eV": {"HSE06": 0.36, "PBE0": 0.36, "r2SCAN": 0.36, "r2SCAN_in_the_large_cell": 0.37}}, {"reaction": "B_Mg(0) + F_O(+1) → B_Mg–F_O(+1)", "binding_eV": {"HSE06": 0.85, "PBE0": 0.85, "r2SCAN": 0.86, "r2SCAN_in_the_large_cell": 0.85}}, {"reaction": "B_Mg(-1) + F_O(+1) → B_Mg–F_O(0)", "binding_eV": {"HSE06": 1.53, "PBE0": 1.53, "r2SCAN": 1.46, "r2SCAN_in_the_large_cell": 1.46}}, {"reaction": "B_Mg(-2) + F_O(+1) → B_Mg–F_O(-1)", "binding_eV": {"HSE06": 1.87, "PBE0": 1.88, "r2SCAN": 2.0, "r2SCAN_in_the_large_cell": 1.96}}], "by_fermi_level_in_HSE06": [{"fermi_level": "the valence band's top", "reaction": "B_Mg(+1) + F_O(+1) → B_Mg–F_O(+2)", "binding_eV": {"HSE06": 0.36}}, {"fermi_level": "mid-gap", "reaction": "B_Mg(+1) + F_O(+1) → B_Mg–F_O(+2)", "binding_eV": {"HSE06": 0.36}}, {"fermi_level": "the conduction band's bottom", "reaction": "B_Mg(-2) + F_O(+1) → B_Mg–F_O(-1)", "binding_eV": {"HSE06": 1.87}}], "between_neutral_defects_in_HSE06": {"binding_eV": {"HSE06": 1.85}, "with_their_carriers_in_the_crystal": ["F_O(+1)"]}}, "stable_charges_in_HSE06": [2, 1, 0, -1], "charge_transition_levels": [{"transition": "(+2/+1)", "above_valence_band_eV": {"HSE06": 5.2, "PBE0": 5.58, "r2SCAN": 4.25, "r2SCAN_in_the_large_cell": 4.25}, "below_conduction_band_in_HSE06_eV": 1.34}, {"transition": "(+1/0)", "above_valence_band_eV": {"HSE06": 5.53, "PBE0": 5.92, "r2SCAN": 4.83, "r2SCAN_in_the_large_cell": 4.81}, "below_conduction_band_in_HSE06_eV": 1.01}, {"transition": "(0/-1)", "above_valence_band_eV": {"HSE06": 6.18, "PBE0": 6.56, "r2SCAN": 5.26, "r2SCAN_in_the_large_cell": 5.27}, "below_conduction_band_in_HSE06_eV": 0.36}], "levels_at_or_just_beyond_an_edge_in_HSE06": [{"transition": "(-1/-2)", "above_valence_band_eV": {"HSE06": 6.6, "PBE0": 6.99, "r2SCAN": 5.82, "r2SCAN_in_the_large_cell": 5.8}, "below_conduction_band_in_HSE06_eV": -0.06, "below_conduction_band_in_PBE0_eV": 0.29}], "parts_alone": {"B_Mg": {"stable_charges_in_HSE06": [1, 0, -1, -2], "charge_transition_levels": [{"transition": "(+1/0)", "above_valence_band_eV": {"HSE06": 5.69, "PBE0": 6.07, "r2SCAN": 4.74, "r2SCAN_in_the_large_cell": 4.74}, "below_conduction_band_in_HSE06_eV": 0.85}, {"transition": "(0/-1)", "above_valence_band_eV": {"HSE06": 6.22, "PBE0": 6.6, "r2SCAN": 5.43, "r2SCAN_in_the_large_cell": 5.42}, "below_conduction_band_in_HSE06_eV": 0.32}, {"transition": "(-1/-2)", "above_valence_band_eV": {"HSE06": 6.52, "PBE0": 6.91, "r2SCAN": 5.8, "r2SCAN_in_the_large_cell": 5.76}, "below_conduction_band_in_HSE06_eV": 0.02}]}, "F_O": {"stable_charges_in_HSE06": [1], "charge_transition_levels": [], "levels_at_or_just_beyond_an_edge_in_HSE06": [{"transition": "(+1/-1)", "above_valence_band_eV": {"HSE06": 6.85, "PBE0": 7.25, "r2SCAN": 6.15, "r2SCAN_in_the_large_cell": 6.15}, "below_conduction_band_in_HSE06_eV": -0.31, "below_conduction_band_in_PBE0_eV": 0.03}]}}, "states": [{"method": "HSE06", "charge": 2, "stable_for_fermi_levels_eV": [0.0, 5.2], "net_spin_μB": 0, "structure": "One B lies 0.92 Å from a 6-fold site of Mg, with 3 O at 1.39 to 1.40 Å and 3 Mg at 2.43 to 2.44 Å. One F lies on a 6-fold site of O, with 5 Mg at 2.08 to 2.20 Å. Those two atoms are 2.86 Å apart.", "energy_eV": {"HSE06": 1523.678}, "of_which_Kumagai_Oba_correction_eV": 0.575, "nearest_atoms": ["B -0.26 -0.26 1.38", "F 0.26 0.26 -1.38", "O 0.18 0.18 2.63", "O 0.20 -1.49 0.90", "O -1.49 0.20 0.90", "Mg 0.28 0.28 -3.46", "Mg -1.87 0.26 -1.29", "Mg 0.27 -1.88 -1.29", "Mg 2.45 0.28 -1.20", "Mg 0.28 2.46 -1.20", "Mg -1.94 0.29 3.06", "Mg 0.29 -1.94 3.06", "Mg -1.94 -1.94 0.84", "O -1.82 -1.83 2.94", "O -1.82 0.27 -3.34", "O 2.35 0.27 -3.33", "O 0.26 -1.82 -3.34", "O 0.27 2.36 -3.34", "O 2.50 0.27 0.83", "O 0.27 2.50 0.83", "O -1.80 2.32 -1.23", "O 2.32 -1.81 -1.22", "O -1.80 -1.80 -1.22"]}, {"method": "HSE06", "charge": 1, "stable_for_fermi_levels_eV": [5.2, 5.53], "net_spin_μB": 1, "structure": "One B lies 0.68 Å from a 6-fold site of Mg, with 3 O at 1.51 to 1.53 Å and 3 Mg at 2.53 to 2.54 Å. One F lies on a 6-fold site of O, with 5 Mg at 2.00 to 2.20 Å. Those two atoms are 2.75 Å apart. Its largest moments, in μB, are 0.64 on B.", "energy_eV": {"HSE06": 1528.878}, "of_which_Kumagai_Oba_correction_eV": 0.111, "nearest_atoms": ["B -0.20 -0.20 1.35", "F 0.20 0.20 -1.35", "O 0.11 0.11 2.79", "O -1.67 0.10 1.05", "O 0.10 -1.67 1.05", "Mg 0.21 0.22 -3.35", "Mg -1.92 0.20 -1.12", "Mg 0.20 -1.93 -1.13", "Mg 0.22 2.38 -1.06", "Mg 2.38 0.22 -1.06", "Mg -1.97 -1.97 1.00", "Mg -1.96 0.20 3.14", "Mg 0.20 -1.96 3.14", "O 2.51 0.21 0.97", "O 0.21 2.51 0.97", "O 0.20 -1.88 -3.22", "O -1.88 0.21 -3.22", "O 2.30 0.21 -3.21", "O 0.20 2.30 -3.22", "O -1.86 2.26 -1.10", "O 2.26 -1.86 -1.10", "O -1.87 -1.87 -1.10"]}, {"method": "HSE06", "charge": 0, "stable_for_fermi_levels_eV": [5.53, 6.18], "net_spin_μB": 0, "structure": "One B lies between the sites, with 2 O at 1.45 Å and 3 Mg at 2.29 to 2.35 Å. One F lies 0.63 Å from a 6-fold site of O, with 3 Mg at 1.86 to 1.98 Å. A 6-fold site of Mg is empty, 1.06 Å from the B and 2.62 Å from the F. Those two atoms are 2.60 Å apart.", "energy_eV": {"HSE06": 1534.412}, "of_which_Kumagai_Oba_correction_eV": 0, "nearest_atoms": ["B 0.55 -0.57 0.60", "F -0.41 0.43 -1.60", "O 0.08 -1.83 1.13", "O 1.82 -0.09 1.12", "Mg -0.16 0.17 -3.42", "Mg -0.16 2.31 -1.06", "Mg -2.30 0.16 -1.06", "O -0.14 2.38 0.99", "O -2.39 0.14 0.99", "O -0.13 0.13 3.26", "Mg 2.14 -2.14 1.08", "Mg -0.10 -1.96 -1.16", "Mg 1.95 0.10 -1.16", "O -0.13 2.29 -3.29", "O -2.28 0.14 -3.28", "O -2.26 2.26 -1.11", "O 2.02 -2.02 -1.13", "O 1.94 0.13 -3.22", "O -0.13 -1.94 -3.22", "Mg -0.14 2.17 3.04", "Mg -2.18 0.14 3.04", "Mg -2.18 2.18 1.00", "Mg -2.25 -1.87 1.00", "Mg 1.87 2.25 1.00"], "next_state_found": {"method": "HSE06", "higher_by_eV": {"HSE06": 0.14}, "net_spin_μB": 0, "structure": "One B lies 0.90 Å from a 6-fold site of Mg, with 1 O at 1.30 Å and 3 Mg at 2.42 to 2.56 Å. One F lies 0.43 Å from a 6-fold site of O, with 5 Mg at 1.90 to 2.34 Å. Those two atoms are 2.53 Å apart."}}, {"method": "HSE06", "charge": -1, "stable_for_fermi_levels_eV": [6.18, 6.54], "net_spin_μB": 1, "structure": "One B lies between the sites, with 1 O at 1.40 Å and 3 Mg at 2.24 to 2.50 Å. One F lies 0.55 Å from a 6-fold site of O, with 4 Mg at 1.88 to 2.18 Å. A 6-fold site of Mg is empty, 1.03 Å from the B and 2.55 Å from the F. Those two atoms are 2.56 Å apart. Its largest moments, in μB, are 0.63 on B.", "energy_eV": {"HSE06": 1540.588}, "of_which_Kumagai_Oba_correction_eV": 0.228, "nearest_atoms": ["B 0.03 -0.76 0.62", "F -0.03 0.56 -1.57", "O 0.03 -2.05 1.16", "Mg 0.00 0.24 -3.43", "Mg 0.00 2.43 -1.09", "Mg -2.07 0.19 -1.06", "Mg 2.05 0.17 -1.05", "Mg 0.02 -2.00 -1.26", "O 0.00 2.47 0.94", "O 2.29 0.17 0.97", "O 0.00 0.20 3.27", "O -2.32 0.20 0.95", "Mg 2.20 -1.90 0.97", "Mg -2.19 -1.86 0.97", "O 0.00 2.37 -3.33", "O -2.09 0.20 -3.27", "O 2.09 0.20 -3.26", "O -2.09 2.31 -1.15", "Mg 0.00 -1.84 3.15", "O 2.08 2.30 -1.14", "Mg 0.00 2.23 2.99", "Mg 2.03 2.24 0.96", "Mg -2.03 0.20 2.99", "Mg -2.04 2.24 0.95", "Mg 2.03 0.19 3.00"]}, {"method": "HSE06", "charge": -2, "stable_for_fermi_levels_eV": null, "net_spin_μB": 2, "structure": "One B lies between the sites, with 1 O at 1.50 Å and 3 Mg at 2.13 to 2.37 Å. One F lies 0.61 Å from a 6-fold site of O, with 4 Mg at 1.88 to 2.11 Å. A 6-fold site of Mg is empty, 1.16 Å from the B and 2.57 Å from the F. Those two atoms are 2.52 Å apart. Its largest moments, in μB, are 1.16 on B, 0.17 on O and 0.11 on Mg.", "energy_eV": {"HSE06": 1547.19}, "of_which_Kumagai_Oba_correction_eV": 0.806}, {"method": "HSE06", "charge": -3, "stable_for_fermi_levels_eV": null, "net_spin_μB": 1, "structure": "One B lies 0.98 Å from a 6-fold site of O, with 1 O at 1.55 Å and 4 Mg at 2.18 to 2.52 Å. One F lies 0.58 Å from a 6-fold site of O, with 4 Mg at 1.89 to 2.10 Å. A 6-fold site of Mg is empty, 1.22 Å from the B and 2.53 Å from the F. Those two atoms are 2.84 Å apart. Its largest moments, in μB, are 0.59 on B.", "energy_eV": {"HSE06": 1554.798}, "of_which_Kumagai_Oba_correction_eV": 1.694}], "search": {"charges_tried": [-4, -3, -2, -1, 0, 1, 2], "r2SCAN_relaxations_in_the_small_cell": 367, "r2SCAN_relaxations_in_the_main_cell": 49, "HSE06_relaxations": 14}, "host_crystal": {"lattice": "relaxed in r²SCAN", "primitive_cell_Å": ["2.1022 -2.1022 0.0000", "-2.1022 0.0000 -2.1022", "2.1022 2.1022 0.0000"], "atoms_Å": ["Mg 0.0000 0.0000 0.0000", "O 2.1022 0.0000 0.0000"], "static_permittivity_in_r2SCAN_xx_yy_zz": [9.8, 9.8, 9.8], "supercells": {"small": {"atoms": 78, "nearest_image_Å": 9.9}, "main": {"atoms": 160, "nearest_image_Å": 12.6, "matrix": [[1, 4, 5], [-1, -2, 3], [3, -2, -1]], "k_point": [0.23, -0.23, -0.25]}, "large": {"atoms": 350, "nearest_image_Å": 16}}}, "notes_on_the_results": {"notes_with_values_in_HSE06_unless_they_name_another_method": ["B_Mg–F_O(-2) is metastable: in r²SCAN the same atoms are 0.66 eV lower as another defect, which isn't counted and wasn't itself searched. There: One O lies between the sites, with 1 B at 1.36 Å, 2 Mg at 1.93 to 2.21 Å and 1 F at 2.17 Å. One F lies 0.65 Å from a 6-fold site of O, with 4 Mg at 1.86 to 2.16 Å and 1 O at 2.17 Å. One B lies on a 6-fold site of O, with 1 O at 1.36 Å and 5 Mg at 2.19 to 2.26 Å. A 6-fold site of Mg is empty, 1.27 Å from the O, 2.62 Å from the F and 1.93 Å from the B. Its largest moments, in μB, are 0.93 on B, 0.29 on O, 0.12 on Mg, 0.11 on Mg and 0.10 on Mg.", "In r²SCAN, at some Fermi levels, the atoms of B_Mg–F_O are lower as another defect of charge -3, which isn't counted. There: One B lies on a 6-fold site of O, with 1 F at 1.44 Å and 5 Mg at 2.20 to 2.21 Å. One F lies 0.40 Å from a 6-fold site of Mg, with 1 B at 1.44 Å, 5 O at 2.41 to 2.65 Å and 6 Mg at 2.75 to 2.87 Å. Those two atoms are 1.44 Å apart. Its largest moments, in μB, are 0.53 on B.", "B_Mg(-2) has more electrons than such parts usually hold, near the conduction band, so some may be the host's own."]}, "run_times": ["search of many r²SCAN relaxations, four at a time, in the small cell, 11 runs (78 atoms): 616 to 1,409 s each on 16 vCPUs (AMD EPYC).", "r²SCAN relaxation, in the main cell, 52 runs: 43 to 373 s each on 8 vCPUs (AMD EPYC, Intel Xeon).", "HSE06 band edges, in the primitive cell (2 atoms): 10 s on 32 vCPUs (AMD EPYC).", "r²SCAN band edges, in the primitive cell, 2 runs (2 atoms): 6 to 21 s each on 32 vCPUs (AMD EPYC).", "HSE06 relaxation, in the main cell, 15 runs: 5 to 24 s each on one H100.", "r²SCAN relaxation, in the large cell, 6 runs: 6 to 11 s each on one H100.", "PBE0 relaxation, in the main cell, 6 runs: 5 to 8 s each on one H100.", "PBE0 band edges, in the primitive cell (2 atoms): 7 s on 32 vCPUs (AMD EPYC)."]}